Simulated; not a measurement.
{"formula": "NaBaP3O9", "space_group": "P2_12_12_1", "property": "elastic stiffness", "method": {"name": "r²SCAN, from the stresses under strains of about 1% with the atoms relaxed, at 0 K", "program": "dft", "known_error": "In our tests of r²SCAN on semiconductors and insulators without moments, the bulk modulus was typically 6% from the measured one (167 crystals), and the shear modulus 4%, mostly too high (57)."}, "notes": ["The constants are the independent ones, in Voigt's notation, with x along a and y in the plane of a and b.", "The first three moduli are a polycrystal's, as Hill's means of Reuss's and Voigt's bounds, and they give the sound speeds and the Debye temperature. The hydrostatic bulk modulus is a single crystal's, in the limit of zero pressure. The minimum conductivity is Cahill's estimate of what vibrations alone would carry in the same solid fully disordered, at high temperature, and isn't the crystal's.", "An elastically stable crystal can still have unstable vibrations.", "The remaining notes are on the crystal's structure and ground state.", "The gap in r²SCAN is typically 20 to 30% too narrow, by our tests."], "values": {"bulk_modulus_GPa": 38.6, "shear_modulus_GPa": 24.2, "young_modulus_GPa": 60.2, "poisson_ratio": 0.24, "elastically_stable": true, "elastic_constants_GPa": {"C11": 52.4, "C12": 30.1, "C13": 18.8, "C22": 74.2, "C23": 21.3, "C33": 86.7, "C44": 27.6, "C55": 20.8, "C66": 29.4}, "density_g_per_cm3": 3.35, "hydrostatic_bulk_modulus_GPa": 38.0, "bulk_modulus_bounds_GPa": [38.0, 39.3], "shear_modulus_bounds_GPa": [23.4, 25.1], "universal_anisotropy_index": 0.4, "bulk_over_shear_modulus": 1.59, "young_moduli_along_x_y_z_GPa": [38.9, 55.5, 78.0], "linear_compressibilities_along_x_y_z_per_TPa": [13.0, 6.15, 7.21], "longitudinal_sound_speed_km_per_s": 4.61, "transverse_sound_speed_km_per_s": 2.69, "mean_sound_speed_km_per_s": 2.99, "debye_temperature_K": 368, "minimum_lattice_thermal_conductivity_W_per_m_K": 0.95}, "structure": {"cell": {"a": 5.773, "b": 11.09, "c": 12.32}, "sites": [["Na", "4a", 0.102, 0.0245, 0.3647], ["Ba", "4a", 0.0965, 0.3925, 0.4176], ["P", "4a", 0.09, 0.2996, 0.6854], ["P", "4a", 0.1022, 0.6512, 0.6438], ["P", "4a", 0.115, 0.9121, 0.6292], ["O", "4a", 0.0106, 0.0611, 0.9275], ["O", "4a", 0.0218, 0.999, 0.5481], ["O", "4a", 0.0846, 0.1805, 0.7593], ["O", "4a", 0.0816, 0.4028, 0.7766], ["O", "4a", 0.1062, 0.7785, 0.58], ["O", "4a", 0.1224, 0.8038, 0.8846], ["O", "4a", 0.1576, 0.062, 0.1807], ["O", "4a", 0.169, 0.3741, 0.1943], ["O", "4a", 0.1845, 0.6931, 0.1271]], "relaxed_in": "r²SCAN", "starting_structure": "a measured one from the Crystallography Open Database"}, "ground_state": {"method": "r²SCAN", "program": "dft", "energy_above_hull_meV_per_atom": 0, "magnetic_order": "none"}, "run_times": {"this_property": ["r²SCAN relaxation in a fixed cell for the elastic constants, 7 runs (56 atoms, 24 k-points): from 23 s (3 steps) to 67 s (6 steps) on 16 vCPUs, summing to 5.7 min."]}}